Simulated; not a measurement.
{"formula": "NaBa3TaO6", "space_group": "R-3c", "property": "point defect", "of": {"defect": "W on Ta's site"}, "method": {"name": "HSE06 supercell at one k-point, with the atoms held where r²SCAN left them after a search in PBEsol, and corrected for its size", "program": "VASP 6.6.1, with our DFT code for the band gap and the permittivities, and pydefect 0.10.1 for the correction"}, "notes": ["Charges from +1 to −3 were calculated, in a supercell of 66 atoms whose images lie 10.3 Å apart. There, at one mean-value k-point, away from Γ, VASP relaxed 18 defect structures with PBEsol, and then, with r²SCAN, the best at each charge that the defect held. A relaxation stops, often at its first step in the second functional, once it is predicted to gain under 4 meV more in the first or 8 meV in the second, and that gain is counted. One that runs out of steps may have up to 50 meV left. The size correction (after Kumagai and Oba) uses a static permittivity of 15 to 22 by axis.", "Each charge's spin was chosen at a k-point that splits degenerate levels, and in PBEsol unless another came close there, so a higher one may be the true one. Only the nearest neighbours are listed, so longer bonds may be left out.", "In such a compound of Ta, HSE06's gap may be too wide as well as too narrow, and the levels' depths err with it.", "Spin–orbit coupling is left out, though it is strong in the 5d shell of W, so any level or spin that involves that shell is less sure.", "The remaining notes are on the crystal's structure and ground state.", "In a wide-gap oxide of Ti, V, Nb, Ta, Mo or W, the gap in r²SCAN is typically 0 to 15% below the measured edge of absorption, by our tests."], "caution": "Some of these results are doubtful; see the notes after them.", "values": {"host_band_gap_eV": 4.92, "stable_charges": [1, 0, -1, -2], "transition_levels": [{"charges": "+1/0", "above_valence_band_eV": 3.72, "below_conduction_band_eV": 1.2}, {"charges": "0/-1", "above_valence_band_eV": 4.29, "below_conduction_band_eV": 0.63}, {"charges": "-1/-2", "above_valence_band_eV": 4.77, "below_conduction_band_eV": 0.15}]}, "structure": {"cell": {"a": 10.296, "c": 11.936}, "sites": [["Na", "6a", 0, 0, 0.25], ["Ba", "18e", 0.3513, 0, 0.25], ["Ta", "6b", 0, 0, 0], ["O", "36f", 0.0202, 0.1683, 0.4021]], "relaxed_in": "r²SCAN", "starting_structure": "a calculated one from the Materials Project"}, "ground_state": {"method": "r²SCAN", "program": "our DFT code", "energy_above_hull_meV_per_atom": 0, "magnetic_order": "none"}, "notes_on_the_results": {"notes": ["VASP then ran HSE06 on five of the defect's structures and on the perfect cell, with the atoms held. Those are the states that were stable in r²SCAN or might become so, with any other spin that lay lowest in PBEsol but that neither of the two could hold, and the hybrid hasn't tested any other charge. The valence-band top is the perfect cell's highest level, moved by r²SCAN's step from its k-point to the true top, and the gap of 4.9 eV is HSE06's by our DFT code. These values leave out spin–orbit coupling, which hardly changes the ground state's gap.", "As the Fermi level rises through the gap, the defect's charge goes from +1 to 0, then −1, then −2. (+1/0) lies 3.72 eV above the valence-band top and 1.20 eV below the conduction-band bottom. (0/−1) lies 4.29 eV above the valence-band top and 0.63 eV below the conduction-band bottom. (−1/−2) lies 4.77 eV above the valence-band top and 0.15 eV below the conduction-band bottom.", "Counting from the valence-band top, the study from r²SCAN's energies, in the same gap, has (+1/0) at 3.84 eV; (0/−1) at 4.29 eV; (−1/−2) at 4.72 eV.", "At a charge of +1, it has 6 O at 1.94 Å, where Ta had 6 O at 2.01 Å. At a charge of 0, with one unpaired electron and 83% of the atoms' spin on one W, it has 6 O at 1.95 to 2.02 Å, where Ta had 6 O at 2.01 Å. At a charge of −1, with two unpaired electrons and 89% of the atoms' spin on one W, it has 6 O at 2.04 to 2.07 Å, where Ta had 6 O at 2.01 Å. At a charge of −2, with three unpaired electrons and 89% of the atoms' spin on one W, it has 6 O at 2.11 Å, where Ta had 6 O at 2.01 Å.", "Where W has a partly filled d or f shell, its levels are less sure, since its structures and spins come from semilocal functionals, and a hybrid too can misplace such a shell. That near the conduction-band bottom, and at so high a charge, (−1/−2) may not lie in the gap at all, given the error of the correction for the cell's size."], "on_the_method": {"known_error": "Twenty donors' levels were 0.13 eV from measured ones on average, but the eight deeper than 0.1 eV were 0.3 off and the worst 1.2."}}, "run_times": {"this_property": ["Our DFT code, r²SCAN single point (22 atoms, 32 k-points): 14 s on 4 vCPUs (Intel Xeon).", "Our DFT code, HSE06 single point with band energies (22 atoms, 3×3×3 k-mesh, bands at 1 k-point): 92 s on 16 vCPUs (Intel Xeon).", "Our DFT code, r²SCAN single point with band energies (22 atoms, 54 k-points, bands at 4 k-points): 16 s on 4 vCPUs (Intel Xeon).", "Our DFT code, r²SCAN DFPT Γ-point phonons, permittivity and Born charges with their ground state (22 atoms, 32 k-points, further k-points of its own for the field's response): 48 s on 16 vCPUs (AMD EPYC).", "pydefect, finite-size charge corrections, 24 runs: 1 to 4 s each on 4 vCPUs, summing to 59 s.", "Its runs, timed or not, include those on the perfect crystal, and the semilocal search for the defect's structures."]}}